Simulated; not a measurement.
{"formula": "KIn(TeO3)2", "space_group": "Pnma", "property": "relaxed structure and ground state", "method": {"name": "BEEF-vdW", "program": "VASP 6.6.1", "in_general": "The crystal is relaxed with density functional theory in VASP, a plane-wave PAW code, using BEEF-vdW, a nonlocal van der Waals functional that was trained on molecules, solids and surfaces, with spin. DFT starts from a learned potential's guess (PET-MAD or PET-OMat) where that lies near the starting structure, and from the starting structure too where the guess goes far. A few collinear magnetic orders are tried wherever a moment survives, and the relaxation keeps the starting symmetry unless such an order lowers it. All this is at 0 K, for perfectly ordered crystals, without zero-point energy, spin–orbit coupling or a Hubbard U. VASP gives the energies, forces and stresses, and our own optimiser moves the atoms and the cell, with the stress corrected for the finite cutoff."}, "structure": {"cell": {"a": 13.682, "b": 5.934, "c": 8.691}, "sites": [["K", "4c", 0.1232, 0.25, -0.0028], ["In", "4c", 0.4013, 0.25, 0.7952], ["Te", "4c", 0.1996, 0.25, 0.5114], ["Te", "4c", 0.4294, 0.25, 0.209], ["O", "4c", 0.3347, 0.25, 0.5633], ["O", "4c", 0.4845, 0.25, 0.0098], ["O", "8d", 0.001, 0.5082, 0.7982], ["O", "8d", 0.2077, 0.0049, 0.3721]], "relaxed_in": "BEEF-vdW", "starting_structure": "a measured one from the Crystallography Open Database", "before_relaxation": {"space_group": "Pnma", "cell": {"a": 13.304, "b": 5.834, "c": 8.251}, "sites": [["K", "4c", 0.1306, 0.25, 0.005], ["In", "4c", 0.4074, 0.25, 0.7878], ["Te", "4c", 0.1974, 0.25, 0.5109], ["Te", "4c", 0.4248, 0.25, 0.214], ["O", "4c", 0.3361, 0.25, 0.5518], ["O", "4c", 0.4877, 0.25, 0.0118], ["O", "8d", 0.006, 0.5072, 0.8063], ["O", "8d", 0.2014, 0.0056, 0.3662]]}}, "values": {"volume_Å3_per_atom": 17.64, "density_g_per_cm3": 4.76, "formation_energy_eV_per_atom": -1.371, "band_gap_eV": 2.98, "least_direct_gap_eV": 2.98, "magnetic_order": "none"}, "measured": ["Measured at 298 K: a = 13.304 Å, b = 5.834 Å and c = 8.251 Å (Bae et al., Inorganic Chemistry, 2014; COD 4341255). The relaxed volume is 10.2% larger. In the measured cell, the relaxed fractional coordinates put every atom within 0.12 Å of its measured place."], "notes_on_the_results": {"notes": ["Relaxed KIn(TeO₃)₂: space group Pnma, 40 atoms in the primitive cell, 17.64 Å³ per atom, 4.76 g/cm³", "Neighbours: K has 8 O (4 at 2.85, 2 at 2.97 and 2 at 3.08 Å). In has 6 O (1 at 2.19, 3 at 2.21 and 2 at 2.23 Å) [InO₆ octahedron, angles 85 to 95°]. Te1 and Te2 have 3 O at 1.89 to 1.90 Å [TeO₃ trigonal pyramid]. O1 and O3 have 1 Te at 1.89 to 1.90 Å, 1 In at 2.21 Å (Te–O–In 128 to 134°) and 2 K at 2.85 to 3.08 Å. O2 has 1 Te at 1.89 Å and 1 In at 2.19 Å (Te–O–In 125°). O4 has 1 Te at 1.90 Å, 1 In at 2.23 Å (Te–O–In 132°) and 1 K at 2.97 Å. The shortest K–In distance is 3.95 Å.", "Formation energy: −1.371 eV per atom, from bcc K (space group Im-3m), tetragonal In (space group I4/mmm), trigonal Te (space group P3_121) and O₂ molecules.", "Magnetism: no moments survive from a start with parallel spins.", "Band gap (BEEF-vdW): 2.98 eV, direct, at Γ."]}, "run_times": {"this_calculation": ["The learned potential PET-MAD, first guess at the structure, which DFT may not use (40 atoms): 16 s on 4 vCPUs (AMD EPYC).", "VASP, BEEF-vdW single point, 2 runs (40 atoms): 4.1 min (8 k-points, spin-polarised, light settings) and 5.1 min (36 k-points) on 32 vCPUs (AMD EPYC).", "The learned potential PET-OMat, finite-difference Hessian to precondition DFT's relaxation (40 atoms): 12 s on 4 vCPUs (AMD EPYC).", "VASP, BEEF-vdW relaxation (40 atoms, 8 k-points, 5 steps): 11 min on 32 vCPUs (AMD EPYC).", "VASP, BEEF-vdW single point with band energies (40 atoms, 12 k-points, bands at 87 k-points): 29 min on 32 vCPUs (AMD EPYC).", "Together these used 26 vCPU-hours."]}}